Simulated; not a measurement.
{"material": "amorphous SiO₂/largely crystalline HfO₂ with an oxide layer of 75% La and 25% P", "family": "dipole layers between amorphous silica and largely crystalline hafnia", "design": {"dopant": "La", "codopant": "P", "share": 25}, "added_cations_1e14_per_cm2": {"La": 5.44, "P": 1.81}, "method": "Learned potentials made this structure. NEP89 quenched the two films, and PET-MAD relaxed them, and then, with every mass set to 25 u, melted the middle of the stack at 5000 K, held it at 3200 K for 4.5 ps, cooled it to 1400 K in 9 ps and then to 100 K, and relaxed it. r²SCAN at 500 eV (PAW, Γ point, dipole correction) then relaxed it for up to 12 steps, towards 0.12 eV/Å. Atoms tagged 0 stayed where the potentials put them, and those tagged 2 moved as one body. The undoped stacks' and crystalline oxides' values were calculated beforehand in the DFT code, with the same PAW files. A threshold shift is the vacuum step of a blank, which is the same stack with a layer of HfO₂, less this stack's. In trials with P alone, no chain of bonds joined the silica to the hafnia in 3 of 16 cells. The shift of such a cell is that of two separate faces with the oxide between them, and not of a bonded gate stack.", "check_against_measurements": "This method missed its check: for six elements, differences between mean shifts were 0.32 V off, where 0.25 was allowed and predicting no change gives 0.44. That supports a large change's direction, and not its size. The other quantities are unchecked. No measured shift was compared for P.", "limits": "There is no silicon channel, gate metal or fixed charge, and the layer was put at the interface by hand. The potentials have no explicit long-range electrostatics. PET-MAD's energies favour large dipoles more than r²SCAN's do, so it probably exaggerates differences between layers. The slab's free faces can set its gap. The melt's height is fixed by an assumed volume for each oxide, which the added thickness mostly repeats.", "note": "This is one small glass. Its step scatters from glass to glass by 0.6 to 1.2 V, depending on the layer, so only the mean of many is a prediction. A state's shares are as the DFT code divides it among the atoms, and another division would give other shares.", "zero_of_the_shifts": "The blank only adds HfO₂ to HfO₂, which should shift nothing, yet its vacuum step lies 0.26 ± 0.05 V from that of the stack with no layer, for an unknown cause. So the zero of these shifts is unsure by about that much, and those from the blank were mostly more negative than the measured ones.", "threshold_shift_of_all_cells_V": {"mean": -0.515, "standard_error": 0.074, "cells": 128, "mean_from_the_stack_with_no_layer": -0.25}, "r2SCAN": {"vacuum_step_hafnia_less_silica_eV": -1.507, "slab_gap_eV": 3.813, "highest_filled_state_shares": {"Si": 0.04, "O": 0.95, "Hf": 0.0, "La": 0.0, "P": 0.0}, "lowest_empty_state_shares": {"Si": 0.0, "O": 0.41, "Hf": 0.54, "La": 0.05, "P": 0.0}, "threshold_shift_V": -0.406, "largest_force_left_eV_per_angstrom": 0.118, "dopants": {"La": {"effective_coordination_number": 5.91, "oxygen_bond_angstrom": 2.468, "share_of_its_oxygens_on_Si": 0.56, "share_of_its_oxygens_on_Hf": 0.59}, "P": {"effective_coordination_number": 3.95, "oxygen_bond_angstrom": 1.538, "share_of_its_oxygens_on_Si": 0.25, "share_of_its_oxygens_on_Hf": 0.38}}, "Si_O_Si_bridges": 40, "oxygens_on_one_Si": 17, "O_O_bonds": 0}, "structure_from_the_learned_potentials": {"cell_angstrom": [10.5, 10.5, 30.0], "elements": "Si Si O O O O Si Si O Si Si Si O O Si O O O O O Si Si Si O Si Si O O Si Si O Si O O O O O Si Si O O O O O O O O O O O Si O Si O O O Si O O O Si O O O O O O O O Si Si O O O O O O O O Hf Hf O Hf Hf O O Hf O O Hf Hf O O O Hf O O O O O O O Hf O O Hf Hf Hf Hf O O Hf Hf O O O Hf Hf O O O O O O Hf O O Hf Hf O O O O Hf O O Hf O O O Hf O Hf O La O O O P O La P La O O O O La O O O La O O O La", "tags": "0101000101110111110101010110000011101111000110111011010110100001100110101222221122222221122112121212111111122221122122211121221212122111112211111111111111111111111111", "positions_angstrom": [[0.085, 1.847, 6.513], [0.958, 8.075, 9.527], [5.733, 1.923, 9.176], [2.279, 4.539, 11.389], [9.48, 2.924, 5.882], [9.494, 8.159, 6.453], [8.336, 3.964, 6.509], [1.558, 4.223, 17.429], [6.788, 7.422, 6.223], [3.758, 3.925, 11.326], [6.842, 1.538, 10.276], [1.728, 8.474, 12.413], [6.843, 3.628, 5.934], [4.751, 5.065, 10.796], [5.422, 6.562, 10.92], [4.12, 3.088, 12.667], [6.843, 6.458, 10.264], [0.418, 8.691, 13.38], [8.656, 5.58, 6.404], [9.606, 7.141, 15.139], [0.212, 9.227, 6.804], [9.623, 4.439, 11.506], [4.4, 2.756, 8.78], [6.982, 2.99, 16.443], [8.275, 7.118, 6.885], [8.444, 7.003, 10.13], [5.333, 9.278, 17.443], [4.267, 8.167, 5.442], [3.259, 9.254, 6.192], [3.869, 7.798, 8.56], [1.657, 8.867, 6.081], [5.261, 3.991, 6.195], [5.016, 4.59, 15.39], [8.78, 5.779, 11.313], [2.356, 3.318, 16.341], [4.216, 2.88, 5.57], [0.436, 9.189, 16.122], [7.493, 9.584, 11.848], [7.473, 2.877, 12.943], [3.589, 2.863, 10.135], [1.594, 2.156, 5.964], [10.28, 0.24, 6.317], [2.362, 7.375, 8.988], [4.619, 7.719, 10.028], [3.975, 7.217, 16.773], [8.092, 7.309, 8.505], [8.354, 1.685, 9.746], [5.025, 1.607, 14.916], [7.659, 1.61, 13.981], [3.715, 9.208, 7.762], [6.627, 4.256, 15.533], [8.254, 8.334, 11.185], [5.203, 6.975, 6.121], [6.948, 4.08, 13.86], [8.313, 3.641, 8.089], [8.76, 10.422, 12.589], [0.365, 8.115, 14.906], [0.012, 2.103, 8.115], [10.199, 7.125, 9.858], [4.516, 6.73, 7.561], [3.172, 1.799, 6.241], [5.078, 5.465, 5.495], [3.427, 1.845, 7.852], [0.17, 4.892, 12.681], [10.026, 3.724, 10.102], [3.462, 0.288, 5.685], [4.916, 3.97, 7.807], [1.391, 8.891, 10.9], [6.687, 10.494, 10.751], [9.313, 2.744, 8.983], [1.708, 5.284, 12.676], [0.502, 9.185, 8.423], [0.136, 0.775, 18.688], [4.187, 4.341, 22.746], [1.71, 2.586, 24.503], [4.519, 6.091, 24.557], [9.769, 2.584, 24.558], [1.711, 6.088, 24.504], [2.785, 1.157, 18.918], [6.924, 7.904, 20.182], [3.076, 9.588, 23.03], [6.959, 9.589, 24.502], [5.664, 7.837, 24.132], [0.413, 4.333, 24.133], [4.187, 0.839, 22.746], [1.659, 7.838, 22.545], [0.412, 7.834, 24.132], [1.826, 7.41, 15.183], [0.303, 2.733, 20.438], [0.415, 0.834, 24.133], [8.327, 9.587, 23.03], [2.571, 1.448, 14.33], [8.102, 9.584, 20.828], [9.439, 0.835, 22.745], [4.182, 2.756, 19.422], [6.91, 7.834, 22.545], [5.309, 1.14, 18.697], [1.71, 9.586, 24.503], [0.342, 9.589, 20.708], [6.961, 6.089, 24.505], [6.543, 2.353, 11.694], [2.876, 9.823, 20.819], [6.871, 4.194, 20.37], [8.08, 0.791, 18.769], [6.111, 7.652, 15.754], [1.514, 7.739, 20.403], [1.477, 4.528, 20.531], [3.076, 6.09, 23.031], [5.662, 0.837, 24.133], [4.518, 9.587, 24.557], [6.957, 2.586, 24.502], [3.889, 9.909, 18.953], [1.965, 7.965, 17.208], [9.77, 6.085, 24.555], [1.659, 4.337, 22.547], [0.09, 3.5, 17.666], [8.326, 2.584, 23.031], [8.327, 6.085, 23.03], [4.516, 2.59, 24.558], [5.598, 9.496, 20.188], [2.835, 2.652, 20.962], [8.307, 8.057, 18.743], [9.437, 4.333, 22.746], [5.592, 2.457, 20.847], [3.077, 2.589, 23.03], [6.909, 0.836, 22.546], [8.12, 2.464, 20.808], [5.662, 4.338, 24.134], [9.372, 2.496, 19.067], [6.907, 4.338, 22.547], [2.967, 8.006, 19.036], [1.659, 0.839, 22.545], [9.438, 7.836, 22.743], [9.526, 9.613, 19.228], [7.554, 6.091, 20.806], [2.732, 6.08, 20.972], [6.678, 0.793, 20.364], [5.332, 4.343, 19.178], [4.188, 7.839, 22.744], [9.769, 9.584, 24.557], [1.464, 0.911, 20.436], [2.474, 4.062, 18.793], [3.602, 3.149, 14.694], [7.61, 5.496, 15.882], [4.41, 0.499, 13.002], [8.199, 9.993, 15.083], [0.295, 6.043, 20.122], [5.456, 6.795, 12.546], [5.393, 7.763, 17.119], [6.446, 9.277, 13.023], [9.235, 6.041, 17.676], [8.773, 0.464, 14.065], [1.327, 0.914, 16.195], [8.863, 3.246, 12.292], [3.064, 9.128, 13.036], [2.563, 4.866, 13.985], [1.216, 5.793, 17.236], [3.961, 6.844, 14.351], [5.964, 7.098, 18.374], [10.079, 1.066, 14.47], [0.416, 8.17, 18.569], [6.529, 0.814, 16.47], [2.062, 6.86, 12.487], [2.786, 9.787, 17.15], [8.287, 4.202, 18.892], [7.637, 7.065, 13.952]]}, "structure_after_r2SCAN": {"cell_angstrom": [10.5, 10.5, 30.0], "elements": "Si Si O O O O Si Si O Si Si Si O O Si O O O O O Si Si Si O Si Si O O Si Si O Si O O O O O Si Si O O O O O O O O O O O Si O Si O O O Si O O O Si O O O O O O O O Si Si O O O O O O O O Hf Hf O Hf Hf O O Hf O O Hf Hf O O O Hf O O O O O O O Hf O O Hf Hf Hf Hf O O Hf Hf O O O Hf Hf O O O O O O Hf O O Hf Hf O O O O Hf O O Hf O O O Hf O Hf O La O O O P O La P La O O O O La O O O La O O O La", "tags": "0101000101110111110101010110000011101111000110111011010110100001100110101222221122222221122112121212111111122221122122211121221212122111112211111111111111111111111111", "positions_angstrom": [[0.085, 1.847, 6.513], [0.965, 8.093, 9.509], [5.733, 1.923, 9.176], [2.25, 4.683, 11.246], [9.48, 2.924, 5.882], [9.494, 8.159, 6.453], [8.336, 3.964, 6.509], [1.335, 4.521, 17.158], [6.788, 7.422, 6.223], [3.704, 4.013, 11.222], [6.839, 1.518, 10.245], [1.639, 8.606, 12.302], [6.843, 3.628, 5.934], [4.725, 5.085, 10.621], [5.434, 6.541, 10.819], [4.082, 3.254, 12.594], [6.879, 6.357, 10.234], [0.287, 8.886, 13.174], [8.656, 5.58, 6.404], [9.484, 7.323, 14.946], [0.212, 9.227, 6.804], [9.602, 4.447, 11.496], [4.4, 2.756, 8.78], [7.023, 3.127, 16.362], [8.275, 7.118, 6.885], [8.449, 7.009, 10.128], [5.144, 9.506, 17.219], [4.267, 8.167, 5.442], [3.259, 9.254, 6.192], [3.869, 7.798, 8.56], [1.657, 8.867, 6.081], [5.261, 3.991, 6.195], [4.956, 4.676, 15.379], [8.817, 5.836, 11.364], [2.16, 3.59, 16.113], [4.216, 2.88, 5.57], [0.281, 9.409, 15.895], [7.375, 9.607, 11.776], [7.374, 2.926, 12.889], [3.558, 2.854, 10.123], [1.594, 2.156, 5.964], [10.28, 0.24, 6.317], [2.362, 7.375, 8.988], [4.676, 7.751, 9.985], [3.783, 7.457, 16.576], [8.092, 7.309, 8.505], [8.359, 1.692, 9.756], [4.956, 1.792, 14.792], [7.592, 1.693, 13.951], [3.715, 9.208, 7.762], [6.565, 4.361, 15.447], [8.149, 8.307, 11.214], [5.203, 6.975, 6.121], [6.827, 4.146, 13.766], [8.313, 3.641, 8.089], [8.612, 10.515, 12.464], [0.215, 8.32, 14.697], [0.012, 2.103, 8.115], [10.197, 7.171, 9.889], [4.516, 6.73, 7.561], [3.172, 1.799, 6.241], [5.078, 5.465, 5.495], [3.427, 1.845, 7.852], [0.187, 4.82, 12.66], [10.01, 3.748, 10.09], [3.462, 0.288, 5.685], [4.916, 3.97, 7.807], [1.407, 9.035, 10.784], [6.652, 10.454, 10.597], [9.313, 2.744, 8.983], [1.665, 5.396, 12.55], [0.502, 9.185, 8.423], [-0.132, 1.103, 18.384], [3.863, 4.694, 22.448], [1.386, 2.939, 24.205], [4.195, 6.444, 24.259], [9.445, 2.937, 24.26], [1.386, 6.442, 24.206], [2.515, 1.473, 18.6], [6.662, 8.245, 19.919], [2.752, 9.941, 22.732], [6.635, 9.943, 24.204], [5.34, 8.19, 23.834], [0.089, 4.686, 23.835], [3.863, 1.192, 22.448], [1.335, 8.192, 22.247], [0.088, 8.188, 23.834], [1.677, 7.625, 14.966], [-0.003, 3.077, 20.107], [0.091, 1.187, 23.835], [8.003, 9.94, 22.732], [2.513, 1.645, 14.189], [7.828, 9.937, 20.551], [9.115, 1.188, 22.447], [3.921, 3.075, 19.124], [6.585, 8.188, 22.247], [5.05, 1.438, 18.426], [1.386, 9.939, 24.205], [0.058, 9.946, 20.442], [6.637, 6.443, 24.207], [6.477, 2.301, 11.666], [2.583, 10.17, 20.524], [6.595, 4.549, 20.064], [7.82, 1.09, 18.49], [5.961, 7.804, 15.604], [1.242, 8.081, 20.119], [1.177, 4.858, 20.235], [2.752, 6.443, 22.733], [5.338, 1.19, 23.835], [4.194, 9.94, 24.259], [6.633, 2.939, 24.204], [3.649, 10.223, 18.69], [1.78, 8.224, 16.972], [9.446, 6.438, 24.257], [1.335, 4.69, 22.249], [-0.147, 3.834, 17.376], [8.002, 2.937, 22.733], [8.002, 6.438, 22.732], [4.192, 2.944, 24.26], [5.328, 9.826, 19.937], [2.536, 2.98, 20.662], [8.049, 8.403, 18.472], [9.113, 4.686, 22.448], [5.294, 2.801, 20.563], [2.752, 2.943, 22.732], [6.585, 1.19, 22.248], [7.819, 2.803, 20.487], [5.337, 4.692, 23.836], [9.069, 2.846, 18.723], [6.582, 4.692, 22.249], [2.744, 8.314, 18.807], [1.335, 1.193, 22.247], [9.113, 8.189, 22.445], [9.271, 9.943, 18.957], [7.282, 6.434, 20.55], [2.431, 6.413, 20.679], [6.402, 1.135, 20.08], [5.084, 4.645, 18.842], [3.864, 8.192, 22.446], [9.445, 9.938, 24.259], [1.183, 1.27, 20.121], [2.222, 4.376, 18.536], [3.547, 3.351, 14.589], [7.511, 5.647, 15.704], [4.26, 0.674, 12.899], [8.173, 10.08, 14.972], [-0.001, 6.374, 19.831], [5.417, 6.776, 12.438], [5.2, 7.985, 16.928], [6.305, 9.349, 12.935], [9.067, 6.392, 17.458], [8.703, 0.546, 13.934], [1.168, 1.168, 16.008], [8.766, 3.292, 12.245], [2.986, 9.216, 12.96], [2.586, 5.075, 13.836], [1.031, 6.103, 17.002], [3.855, 7.095, 14.173], [5.718, 7.345, 18.217], [10.026, 1.167, 14.229], [0.192, 8.498, 18.314], [6.457, 0.944, 16.281], [1.895, 6.984, 12.332], [2.631, 10.042, 16.874], [8.057, 4.586, 18.65], [7.536, 7.055, 13.746]]}, "run_times": ["melt and quench of 2 cells with the learned potential PET-MAD, 64 runs (166 atoms): 2,518 to 6,995 s each on 4 vCPUs (AMD EPYC, Intel Xeon).", "r²SCAN relaxation, 128 runs (166 atoms): 120 to 967 s each on 16 vCPUs (AMD EPYC, Intel Xeon).", "HSE06 single point, 4 runs (166 atoms): 465 to 1,938 s each on 16 vCPUs (AMD EPYC, Intel Xeon)."]}